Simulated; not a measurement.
{"formula": "MgNiRh2", "space_group": "P4/mmm", "property": "band gap", "method": {"name": "HSE06, without phonons or spin–orbit coupling", "program": "dft", "known_error": "In our tests HSE06 closed several narrow gaps, of up to 0.3 eV, and an optical one of 0.75 eV. A zero can also be false where the real crystal has a lower symmetry."}, "notes": ["The remaining notes are on the crystal's structure and ground state.", "r²SCAN can give a metal moments that are too large, or that the real one lacks, and can choose the wrong order."], "values": {"band_gap_eV": 0.0}, "structure": {"cell": {"a": 4.177, "c": 3.055}, "sites": [["Mg", "1a", 0, 0, 0], ["Ni", "1c", 0.5, 0.5, 0], ["Rh", "2e", 0, 0.5, 0.5]], "relaxed_in": "r²SCAN", "starting_structure": "a calculated one from the Alexandria database"}, "ground_state": {"method": "r²SCAN", "program": "dft", "energy_above_hull_meV_per_atom": 70, "band_gap_eV": 0.0, "magnetic_order": "antiferromagnetic"}, "run_times": {"this_property": ["HSE06 single point with band energies (8 atoms, 245 k-points, bands at 11 k-points, spin-polarised): 11 min on 16 vCPUs (AMD EPYC).", "HSE06 single point (8 atoms, 245 k-points, spin-polarised): 3.5 min on 16 vCPUs (AMD EPYC).", "Together these used 4.0 vCPU-hours."]}}